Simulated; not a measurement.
{"film": "amorphous In–Ga–Zn oxide (In:Ga:Zn = 3:2:1)", "defect": "one added H", "method": "Plane-wave PAW DFT in VASP 6.6.1, with the potentials In_d, Ga_d_GW, Zn, O and H, at 450 eV, in a periodic amorphous cell of about 72 metal atoms, made self-consistent at the one k-point (¼, ¼, ¼). Each run begins with a rough one in PBEsol, which in a charged cell gives a BRMIX warning, as it starts from neutral atoms. Every run is a single point at a structure that r²SCAN relaxed in our DFT code, in a cell that a learned potential had quenched. A defect's structure is a minimum from a search about one site. It needn't be the lowest there, nor its charge the stable one. The cell has one defect for about 100 O, and a uniform background cancels any charge. Its O are matched to the perfect film's by the least movement, which also names any vacant site, and a distance from the defect is from the nearest of that site and its H. r²SCAN and LAK are meta-GGAs, and HSE06 is a screened hybrid. A shift is a core electron's binding energy, as XPS sees it, less its element's mean in the perfect cell. An initial-state shift has no hole, and is that of the depth of r²SCAN's 1s level, for the metals too. A shift with the hole comes from the cost in total energy of taking an electron from one atom's O 1s, In 3d, Ga 2p or Zn 2p shell and out of the cell, while the valence electrons relax, without spin, and the atoms and the other core electrons are held. That cost less the 1s level's depth is set against its mean over eight O, or two atoms of that metal, drawn at random from the perfect cell, and the difference is added to the initial-state shift. A defect's cell is aligned with the perfect one on the levels of the half of the atoms that lie furthest from the defect. The atoms described are any hydroxyl's O, the nearest metal to any H on metal and, where electrons are trapped, the nearby metal or pair of metals whose spheres gain most s electrons in r²SCAN. Beside an H, those must also match the metals that hold the electrons in our DFT code. If that leaves no O or no metal, the most changed one is added, which is that within 4 Å whose 1s level the defect moves most, up or down. In, Ga and Zn count as bonded to O within 2.65, 2.35 and 2.5 Å, and to H within 2.45, 2.2 and 2.25, and H to O within 1.3.", "film's_making": "The film is modelled by 8 cubic, periodic and stoichiometric cells of 174 atoms, with no surface and no hydrogen of their own. A learned potential cooled each from a melt, at 10 K/ps from 1,900 to 700 K, at no pressure. r²SCAN relaxed the cells to zero pressure, though a cube keeps a shear stress of about 1 GPa, and aged them: it put a vacancy (neutral, and +2) or a proton at each O, or a hydride beside each metal atom, relaxed, undid that and relaxed again, and kept any form that was over 0.04 eV lower with no O–O or metal–metal bond. A wider search can still find lower ones. A sputtered or ALD film isn't made so, and its structure may differ.", "known_errors": "An initial-state shift can have the wrong sign beside a defect: in our first 450 or so defects, r²SCAN's hole added 0.4 to 1.0 eV at a hydroxyl, and took 0.3 to 1.0 eV from a metal with trapped electrons, 0.2 ± 0.1 from a hydride's metal and 0.1 ± 0.2 from an O beside a vacancy. Beside a charged defect that was alone, with no free carriers, the shifts would be roughly 0.2 eV higher for each positive charge and lower for each negative one, which can be 100% of them, and that isn't added. The few drawn atoms leave the zero of the shifts with a hole unsure by about 0.04 eV, or 8% of a shift of 0.5 eV. In five defects' cells, a cutoff of 600 eV or four k-points moved r²SCAN's shifts by at most 0.01 eV, or 2% of their mean size. Between gases, such shifts were within about 5% of those of PySCF with all electrons, though each metal had only two or three gases. No larger cell was tried, and no second code has repeated a film.", "lab_check": "Against hydroxyls' measured O 1s shifts in eight crystalline hydroxides and oxyhydroxides, r²SCAN's were 14% (0.16 eV) off on average, mostly too small, which passes our bar of 25%. LAK's and HSE06's were 12% off. In amorphous InGaZnO₄, ZnGa₂O₄ and ZnAl₂O₄, seven separations of O 1s from a metal's line, less the same in that metal's own oxide, were 92% (0.23 eV) off in r²SCAN, which misses that bar, though the sources themselves scatter by 0.1 to 0.3 eV. The shifts of metal–metal bonds in GaSe and InSe had the right sign and were 33% too small, but are too few for a test. No shift at a vacancy or a hydride was checked.", "series": "XPS shifts: added H atoms in amorphous In–Ga–Zn oxide (In:Ga:Zn = 3:2:1)", "cell": {"name": "cell 3, site 121", "atoms_with_no_defect": "In36 Ga24 Zn12 O102", "side_Å": 12.99, "film's_density_g/cm³": 6.15}, "charge": "−1", "hydrogen_is": "H on metal", "atoms_within_4_Å_of_the_defect_or_described_below,_by_their_numbers_in_this_cell,_xyz_in_Å": "H 174: 0.00 0.00 0.00; Ga 37: 0.84 0.75 1.23; Zn 61: 0.89 -0.38 -1.39; O 99: -1.90 0.51 -1.22; Ga 36: -2.20 -0.90 -0.09; O 110: 2.18 1.04 -0.22; O 163: 0.71 -1.12 2.05; O 161: -1.05 -2.20 -0.65; O 139: -1.87 -0.37 1.72; O 158: -0.10 2.35 1.07; O 109: 2.04 -1.76 -0.69; In 1: 0.64 -2.80 0.51; In 4: -1.70 2.38 -0.31; O 125: 0.76 0.33 -3.11; Ga 38: -0.97 -1.56 2.81; O 123: -0.27 2.86 -1.83; Zn 70: 1.76 2.94 -0.75; O 121: 1.96 1.14 2.67; In 35: -1.15 1.18 -3.13; Ga 47: 3.62 -0.11 -0.04; O 103: -1.00 -3.18 1.98", "about_this_form": ["This form came from a search for H on metal, which usually isn't the lowest at this charge: in r²SCAN a hydroxyl beside a metal–metal bond is often lower."], "atoms": [{"line": "O 1s of atom 161", "is": "the most changed O within 4 Å", "neighbours_(and_how_many_O_each_metal_has)": "Ga at 1.83 Å (4 O), In at 2.10 Å (6 O), In at 2.13 Å (6 O)", "from_the_defect_Å": 2.52, "in_the_perfect_film": "Ga at 1.87 Å (4 O), Zn at 2.14 Å (4 O), In at 2.14 Å (6 O), In at 2.21 Å (6 O)", "moved_from_there_Å": 0.15, "initial-state_shift_in_r²SCAN_eV": -0.14, "of_which_the_change_from_the_perfect_film_eV": -0.59, "shift_with_the_hole_eV": {"r²SCAN": -0.14, "LAK": -0.15, "HSE06": -0.13}}, {"line": "Ga 2p of atom 37", "is": "the nearest metal to an H on metal", "neighbours": "O at 1.86, 1.87, 1.99 and 2.04 Å; H at 1.67 Å; nearest metal Zn at 2.85 Å", "from_the_defect_Å": 1.67, "in_the_perfect_film": "O at 1.81, 1.84, 1.86 and 1.90 Å; nearest metal In at 2.95 Å", "moved_from_there_Å": 0.22, "initial-state_shift_in_r²SCAN_eV": -0.14, "of_which_the_change_from_the_perfect_film_eV": -0.01, "shift_with_the_hole_eV": {"r²SCAN": -0.31, "LAK": -0.3, "HSE06": -0.32}}], "other_atoms_within_4_Å": {"columns": "the atom (and its neighbours), its distance from the defect in Å, its initial-state shift in r²SCAN, and the change in that from the perfect film, in eV", "rows": ["Zn 61 (3 O and 1 H, was 4 O) 1.69 0.38 0.18", "O 99 (In2Ga) 2.32 -0.53 -0.25", "Ga 36 (4 O) 2.38 -0.07 -0.19", "O 110 (Ga2Zn2, was Ga2Zn) 2.42 0.06 0.00", "O 163 (In2Ga2) 2.44 0.07 -0.35", "O 139 (InGa2) 2.57 0.01 0.04", "O 158 (InGa2) 2.58 -0.18 -0.16", "O 109 (In2Zn, was In2GaZn) 2.78 -0.20 -0.15", "In 1 (6 O) 2.92 0.10 -0.27", "In 4 (6 O) 2.94 -0.54 -0.02", "O 125 (InZn2) 3.22 -0.14 0.15", "Ga 38 (4 O) 3.36 -0.10 -0.17", "O 123 (In2GaZn) 3.40 -0.40 -0.09", "Zn 70 (5 O) 3.50 0.03 0.08", "O 121 (InGa2) 3.50 -0.53 -0.12", "In 35 (5 O) 3.54 0.14 0.08", "Ga 47 (4 O, was 5 O) 3.62 -0.14 -0.04", "O 103 (In2Ga) 3.88 -0.53 -0.20"]}, "initial-state_shifts_in_r²SCAN_of_the_cell's_102_O": {"mean_change_from_the_perfect_film_of_the_11_within_4_Å_eV": -0.16, "greatest_eV": {"here": 0.74, "at_the_same_sites_in_the_perfect_film": 0.74}, "number_over_+0.8_eV": {"here": 0, "at_the_same_sites_in_the_perfect_film": 0}}, "rough_addition_to_the_shifts_beside_the_defect_if_it_were_alone,_with_no_background_or_free_carriers,_as_a_point_charge_in_the_film's_calculated_static_permittivity_eV": -0.18, "mean_seconds_for_one_hole_on_16_vCPUs,_with_the_last_two_starting_from_r²SCAN's_orbitals": {"the start in PBEsol": 221, "r²SCAN": 349, "LAK": 438, "HSE06": 2688}, "run_times": ["r²SCAN ground state, with core levels and field gradients, in VASP, 2 runs (174 to 175 atoms): 403 to 928 s each on 16 vCPUs (AMD EPYC).", "single points with a core hole in r²SCAN, then LAK, then HSE06, in VASP, 2 runs (175 atoms): 3,564 to 3,830 s each on 16 vCPUs (AMD EPYC).", "LAK ground state, with core levels and field gradients, in VASP (175 atoms): 652 s on 16 vCPUs (AMD EPYC).", "HSE06 ground state, with core levels and field gradients, in VASP (175 atoms): 4,758 s on 16 vCPUs (AMD EPYC)."]}